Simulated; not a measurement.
{"formula": "Sc6Ru5Pd", "space_group": "Immm", "property": "Mössbauer parameters", "of": {"nucleus": "99Ru"}, "method": {"name": "r²SCAN", "program": "dft", "known_error": "In our tests its isomer shifts missed 11 measured ones by 0.06 mm/s on average, of a range of 1.9."}, "notes": ["The parameters are for atoms at rest. Velocities are for the γ ray of 89.4 keV. The coupling is eQVzz, for the excited level's tabulated quadrupole moment Q of +231 mb (Stone, IAEA, INDC(NDS)-0833, 2021). A site's number counts its element's sites in the structure's order.", "The isomer shift is against Ru metal, from the density at the nucleus by a straight line that is fitted to the measured shifts of 11 sites. Four of those are complex ions, which we calculated in salts of our own choice. We haven't compared this nucleus's calculated couplings with measured ones."], "caution": "Some of these results are doubtful; see the notes after them.", "values": {"sites": {"Ru1": {"isomer_shift_mm_per_s": -0.13, "quadrupole_coupling_mm_per_s": 0.4, "Vzz_1e21_V_per_m2": 5.18, "asymmetry": 0.32, "Vzz_axis": "along b"}, "Ru2": {"isomer_shift_mm_per_s": -0.12, "quadrupole_coupling_mm_per_s": 0.03}, "Ru3": {"isomer_shift_mm_per_s": -0.13, "quadrupole_coupling_mm_per_s": -0.21, "Vzz_1e21_V_per_m2": -2.75, "asymmetry": 0.66, "Vzz_axis": "along b"}}, "mean_isomer_shift_mm_per_s": -0.13}, "structure": {"cell": {"a": 4.535, "b": 6.423, "c": 13.564}, "sites": [["Sc", "4g", 0, 0.2414, 0], ["Sc", "8l", 0, 0.2545, 0.3303], ["Ru", "2b", 0, 0.5, 0.5], ["Ru", "4i", 0, 0, 0.1667], ["Ru", "4j", 0.5, 0, 0.3352], ["Pd", "2c", 0.5, 0.5, 0]], "relaxed_in": "r²SCAN", "starting_structure": "a calculated one from the Alexandria database"}, "ground_state": {"method": "r²SCAN", "program": "dft", "energy_above_hull_meV_per_atom": 0, "magnetic_order": "none"}, "notes_on_the_results": {"notes": ["At Ru1, a coarser mesh of k-points changes the quadrupole coupling by 0.02 mm/s.", "At Ru2, a coarser mesh of k-points changes the quadrupole coupling by 0.01 mm/s.", "So its gradient, in 10²¹ V/m², isn't given as a value: Vzz = +0.40 along c and η = 0.10.", "By Löwdin's projections, Ru1's d orbitals hold 7.63 electrons, and dxy + dx²−y² − (dxz + dyz)/2 − dz² is −0.03, with z along the axis of Vzz; Ru2's d orbitals hold 7.61 electrons, and dxy + dx²−y² − (dxz + dyz)/2 − dz² is +0.01, with z along the axis of Vzz; Ru3's d orbitals hold 7.66 electrons, and dxy + dx²−y² − (dxz + dyz)/2 − dz² is +0.01, with z along the axis of Vzz. These counts move charge from anions to cations, so they compare only between sites with like neighbours, and to about 0.03 electron. A positive imbalance makes Vzz more positive, but uneven p orbitals, which aren't counted, often outweigh it."]}, "run_times": {"this_property": ["r²SCAN single point with electric field gradients, 2 runs (12 atoms): 11 s (480 k-points) and 17 s (960 k-points) on 16 vCPUs (AMD EPYC).", "r²SCAN single point (12 atoms, 480 k-points): 15 s on 16 vCPUs (AMD EPYC).", "Together these used 11 vCPU-minutes."]}}